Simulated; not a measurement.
{"formula": "Cs2CaCdBi2", "space_group": "P-4m2", "property": "spin–orbit splittings at the band edges", "method": {"name": "r²SCAN with spin–orbit coupling", "program": "dft", "known_error": "In our tests on 11 semiconductors with no atom heavier than tellurium, r²SCAN's split-off energies were typically 5% under the measured ones (in Carrier and Wei, arXiv:cond-mat/0403409), while its gaps are usually too narrow, and its spin splittings have had only one test against measurement (Sakano et al., arXiv:1205.3005)."}, "notes": ["The bands, and so the gap, were made self-consistent with spin–orbit coupling, with no atom moved.", "The remaining notes are on the crystal's structure and ground state.", "The ground state's two gaps alone don't show whether spin–orbit coupling has inverted the bands.", "Without spin–orbit coupling, the gap in r²SCAN+rVV10 of a compound of Pb, Bi or Po can be far wider than the real one, as it is in PbTe and Bi₂Te₃.", "With spin–orbit coupling a gap in r²SCAN+rVV10 is usually too narrow, unless the bands are inverted, so it needn't be nearer the real one than the gap without."], "caution": "Some of these results are doubtful; see the notes after them.", "values": {"r²SCAN_gap_without_the_coupling_eV": 0.64, "r²SCAN_gap_with_the_coupling_eV": 0.19, "valence_top_at": "Z", "conduction_bottom_at": "Γ", "valence_spin_splitting_meV": 0, "valence_spin_splitting_coefficient_α_eV_Å": "under 0.05", "conduction_spin_splitting_meV": 6, "conduction_spin_splitting_coefficient_α_eV_Å": 0.62}, "structure": {"cell": {"a": 5.168, "c": 9.056}, "sites": [["Cs", "2g", 0, 0.5, 0.3563], ["Ca", "1a", 0, 0, 0], ["Cd", "1b", 0.5, 0.5, 0], ["Bi", "2g", 0, 0.5, 0.8044]], "relaxed_in": "r²SCAN+rVV10", "starting_structure": "a calculated one from the Open Quantum Materials Database"}, "ground_state": {"method": "r²SCAN+rVV10", "program": "dft", "energy_above_hull_meV_per_atom": 0, "magnetic_order": "none"}, "notes_on_the_results": {"notes": ["In so narrow a gap the coupling may have inverted the bands, which this calculation doesn't check.", "Without the coupling, neither edge is a threefold level that lies clear of the other bands, so no split-off energy is given.", "Spins at the valence edge: the band's two branches lie within 1 meV of each other. Near Z they have no splitting that is linear in k, or one with a coefficient under 0.05 eV Å. The fit gives about 0.028, which is too small to be resolved here.", "Spins at the conduction edge: the band's two branches lie 5.9 meV apart. The edge lies 0.005 Å⁻¹ from Γ, where time reversal makes them meet, and 1.5 meV lower than the band there. Near Γ they part by 2αk, with a linear coefficient α of 0.62 eV Å across [0 0 1] and next to nothing along it. The spins turn the opposite way to k as k goes round the point, in Dresselhaus's pattern. Their component along any one axis makes up at most 50% of their squared length, with each direction of k weighted by its splitting squared. Rashba's pattern makes up 0% of the spins' squared length, with the same weights."]}, "run_times": {"this_property": ["r²SCAN single point, 2 runs (6 atoms): 12 s (75 k-points) and 17 s (150 k-points) on 4 vCPUs (Intel Xeon).", "r²SCAN single point with band energies, 2 runs (6 atoms, 100 k-points): 15 s (bands at 14 k-points) and 32 s (bands at 79 k-points) on 4 vCPUs (Intel Xeon).", "r²SCAN+SOC single point with band energies (6 atoms, 64 k-points, with a search for the band edges over many further k-points): 25 s on 16 vCPUs (Intel Xeon).", "Together these used 12 vCPU-minutes."]}}